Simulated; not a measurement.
{"formula": "C4H18B12", "space_group": "C2/c", "property": "Bader charges", "method": {"name": "r²SCAN+rVV10, with Bader's analysis of the density", "program": "our DFT code", "known_error": "In our tests on over 100 crystals, our DFT code's and VASP's mean charges of an element differed by 0.01 e in the median, and by about 0.3 e at most, in perchlorates, where our DFT code's match a calculation with all the electrons."}, "notes": ["Sites are numbered by element in the order of the structure's list, and are given only where an element's atoms differ by 0.05 e or more.", "A Bader charge is not an oxidation state: in a salt it's usually smaller, and in an alloy it also counts how the atoms share the space.", "Our own script averages the atoms' charges, and gives any maximum of the density on a bond between two like atoms of a non-metal or metalloid to those atoms.", "The remaining notes are on the crystal's structure and ground state.", "In a crystal of molecules, the gap in r²SCAN+rVV10 was typically 35 to 45% narrower than by G₀W₀ in our tests."], "values": {"mean_charges_e": {"C": -0.93, "H": -0.38, "B": 0.88}, "charges_of_unlike_sites_e": {"C1": -1.87, "C2": 0.01, "H1": -0.58, "H2": -0.6, "H3": -0.6, "H4": -0.6, "H5": -0.59, "H6": 0.05, "H7": 0.05, "H8": -0.6, "H9": 0.06, "B1": 1.39, "B2": 0.9, "B3": 0.57, "B4": 0.61, "B5": 0.84, "B6": 0.97}, "mean_basin_volumes_Å3": {"C": 10.3, "H": 9.7, "B": 5.6}}, "structure": {"cell": {"a": 14.534, "b": 7.452, "c": 11.58, "beta": 114.41}, "sites": [["C", "8f", 0.101, 0.0751, 0.3068], ["C", "8f", 0.1883, 0.0545, 0.8683], ["H", "8f", -0.0014, 0.1286, 0.6255], ["H", "8f", 0.0853, 0.4929, 0.1125], ["H", "8f", 0.1016, 0.2209, 0.5094], ["H", "8f", 0.0968, 0.4154, 0.8779], ["H", "8f", 0.1334, 0.1205, 0.1144], ["H", "8f", 0.2092, 0.0612, 0.9702], ["H", "8f", 0.1664, 0.1887, 0.8291], ["H", "8f", 0.2262, 0.3084, 0.3643], ["H", "8f", 0.254, -0.0103, 0.3537], ["B", "8f", 0.0005, 0.0118, 0.1739], ["B", "8f", 0.0544, 0.2354, 0.3985], ["B", "8f", 0.0564, 0.4543, 0.3202], ["B", "8f", 0.0568, 0.3971, 0.1729], ["B", "8f", 0.0835, 0.8277, 0.667], ["B", "8f", 0.1374, 0.2881, 0.3125]], "relaxed_in": "r²SCAN+rVV10", "starting_structure": "a measured one from the Crystallography Open Database"}, "ground_state": {"method": "r²SCAN+rVV10", "program": "our DFT code", "energy_above_hull_meV_per_atom": 48, "magnetic_order": "none"}, "notes_on_the_results": {"notes": ["The remaining notes are on the crystal's structure and ground state.", "Its volume ends 8% smaller than in the measured structure from which it began. The calculation leaves out thermal and zero-point expansion."]}, "run_times": {"this_property": ["Our DFT code, r²SCAN+rVV10 single point with Bader charges (68 atoms, 72 k-points): 50 s on 16 vCPUs (AMD EPYC)."]}}